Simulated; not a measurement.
{"formula": "Y6SiAs2S3", "space_group": "C2/m", "property": "optical response and colour of a metal", "method": {"name": "r²SCAN", "program": "dft", "known_error": "In our tests on 21 metals, its reflectance near 633 nm missed the measured one by 4 percentage points in the median, but by 19 to 28 in copper, TiN and AuAl₂, and in an earlier test by 38 in VN."}, "notes": ["The spectrum is that of independent particles, without local fields or spin–orbit coupling. The free electrons' damping isn't calculated, but taken as 0.1 eV. The transitions between bands are smeared by 0.1 eV, and their lifetimes, which would smooth peaks and dips, are left out.", "A reflectance is a flat surface's at normal incidence, and the colour is that of its mirror reflection in daylight. They and ε are means over polarisations. The film is free-standing and has that mean ε, and the sunlight is AM1.5G. The sphere is far smaller than the wavelength, and a value for a range is a mean over photon energy.", "The lowest plasmon is taken as the first energy at which ε₁ rises through zero with an ε₂ under 2, or under 5 if that zero is sharp. The strongest peak of energy loss can lie far higher. Over 8 eV ε₁ often grazes zero, so the plasmon can be many eV wide, and another zero could have counted. Its energy hasn't been tested against measurement."], "values": {"unscreened_plasma_energy_of_free_electrons_eV": 4.25, "least_unscreened_plasma_energy_over_polarisations_eV": 4.18, "polarisation_of_plasmon_and_onset": "none, as they are those of the mean ε", "lowest_plasmon_eV": 16.85, "interband_onset_eV": null, "reflectance_percent": {"450 nm": 28, "550 nm": 26, "633 nm": 27, "650 nm": 27}, "permittivity_at_633_nm": {"ε1": 4.9, "ε2": 6.0}, "interband_ε2": {"0.5 eV": 3.5, "0.75 eV": 1.4, "1 eV": 1.6, "1.25 eV": 2.2, "1.5 eV": 3.4, "2 eV": 5.8, "3 eV": 7.1, "5 eV": 7.0}, "colour_CIELAB": {"L*": 59, "a*": 2, "b*": -3, "C*": 3}, "sunlight_absorbed_by_an_opaque_piece_percent": 61, "daylight_through_a_10_nm_film_percent": 55, "width_of_hyperbolic_range_eV": 0.0, "absorption_of_a_small_sphere_in_water_um2_per_um3": {"400 to 700 nm": 14, "700 to 1350 nm": 17}, "mean_interband_ε2_from_800_to_2500_nm": 2.1}, "structure": {"cell": {"a": 17.544, "b": 4.031, "c": 8.052, "beta": 102.94}, "sites": [["Y", "4i", 0.1639, 0, 0.0815], ["Y", "4i", 0.1665, 0, 0.5828], ["Y", "4i", 0.4996, 0, 0.2448], ["Si", "2a", 0, 0, 0], ["As", "4i", 0.3327, 0, 0.6654], ["S", "2c", 0, 0, 0.5], ["S", "4i", 0.332, 0, 0.1676]], "relaxed_in": "r²SCAN", "starting_structure": "a calculated one from the Alexandria database"}, "ground_state": {"method": "r²SCAN", "program": "dft", "energy_above_hull_meV_per_atom": 18, "magnetic_order": "none"}, "notes_on_the_results": {"notes": ["The free electrons' plasma energy is 4.25 eV (4.3 along b, 4.2 along a and 4.2 perpendicular to the ab plane). The mean ε₁ first rises through zero at 1.31 eV, but with an ε₂ of 3.2 that is too damped to count as a plasmon. With such a loss a zero counts only if its width is under a fifth of its energy, and this one's width is 0.32 eV. The lowest zero that is sharp, or has little loss, is the plasmon at 16.85 eV.", "Up to 8 eV, the mean ε₂ of the transitions between bands has a local peak of 7.8 at 3.3 eV. It is already over 1 at 0.3 eV, the lowest energy that is looked at, so no onset is given. A clear window, in which it stays under 1 just above the plasmon, is looked for only where the plasmon lies under 5 eV.", "At 633 nm, depending on the polarisation, the reflectance runs from 26 to 29%, a contrast of 4 points by the unrounded values.", "Between 0.5 and 5 eV, a small sphere of it in water absorbs with its most prominent peak at 1.16 eV, where its cross-section for each volume is 43 μm² per μm³ and ε is −3.6 + 2.0i for the polarisation that absorbs most. The sphere's plasmon needs ε₁ near −3.5 and a small ε₂.", "From 6.61 eV to 7.35 eV, ε₁ is negative for one polarisation and positive for another, and that is the widest of several such stretches. But to count as hyperbolic it has to be larger in size than ε₂ in both, and no such range is 0.05 eV wide. Within that stretch it comes nearest at 7.09 eV, where ε is −0.89 + 7.0i along b and 0.92 + 7.1i at 37° from c."]}, "run_times": {"this_property": ["r²SCAN single point with independent-particle optics (12 atoms, 240 k-points, 120-point k-mesh for the optics, 168 bands, k·p interpolation between the k-points): 49 s on 16 vCPUs (AMD EPYC)."]}}